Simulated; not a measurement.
{"formula": "ScTi2Sb", "space_group": "Cmcm", "property": "electric field gradients and quadrupole couplings", "method": {"name": "r²SCAN", "program": "dft", "known_error": "In our tests on 74 crystals, none a known magnet or with a U, 83 quadrupole couplings lay typically 10% from the measured ones, but small ones can be far off, and in four salts with nearly degenerate d orbitals Fe's Mössbauer splittings were mostly 1.6 to 3 times too large."}, "notes": ["The gradients are for atoms at rest. Vzz is the tensor's principal value of largest size. A coupling is the size of eQVzz/h, for the isotope's tabulated quadrupole moment Q (Stone, IAEA, INDC(NDS)-0833, 2021). A site's number counts its element's sites in the structure's order.", "Spin–orbit coupling is left out, which can move the gradients at and beside Sb. In our tests it moved some heavy elements' by next to nothing, and Bi's in Bi₂Se₃ by over half.", "The gradients are those of the magnetic state, whose order, uneven filling of the orbitals or slight distortion can give a site a gradient or an asymmetry that the structure's symmetry forbids. Where it makes a site's atoms differ, the largest is given. An NQR line leaves out the hyperfine field of that order, which would split it."], "caution": "Some of these results are doubtful; see the notes after them.", "values": {"sites": {"Sc": {"Vzz_1e21_V_per_m2": -1.63, "asymmetry": 0.01, "isotope": "45Sc", "quadrupole_coupling_size_MHz": 8.66, "highest_NQR_line_MHz": 1.86}, "Ti1": {"Vzz_1e21_V_per_m2": 1.16, "asymmetry": 0.76, "isotope": "49Ti", "quadrupole_coupling_size_MHz": 6.94, "highest_NQR_line_MHz": 1.4}, "Ti2": {"Vzz_1e21_V_per_m2": 0.98, "asymmetry": 0.17, "isotope": "49Ti", "quadrupole_coupling_size_MHz": 5.85, "highest_NQR_line_MHz": 1.25}, "Sb": {"Vzz_1e21_V_per_m2": 3.8, "asymmetry": 0.03, "Vzz_axis": "along b (towards a neighbouring Sc)", "isotope": "121Sb", "quadrupole_coupling_size_MHz": 49.9, "highest_NQR_line_MHz": 15.0}}}, "structure": {"cell": {"a": 4.032, "b": 19.91, "c": 4.028}, "sites": [["Sc", "4c", 0, 0.1926, 0.25], ["Ti", "4c", 0, 0.5517, 0.25], ["Ti", "4c", 0, 0.9476, 0.25], ["Sb", "4c", 0, 0.3402, 0.25]], "relaxed_in": "r²SCAN", "starting_structure": "a guess, made by putting other elements into another crystal's structure, and relaxing or resizing it with learned potentials"}, "ground_state": {"method": "r²SCAN", "program": "dft", "energy_above_hull_meV_per_atom": 0, "magnetic_order": "antiferromagnetic", "kind_of_order_is_decided_in_this_method": false}, "notes_on_the_results": {"notes": ["By Löwdin's projections, Sb's p orbital along the axis of Vzz holds 1.36 electrons, and the two across it 1.37 each on average. These counts move charge from anions to cations, so they compare only between sites with like neighbours, and to about 0.03 electron. In our tests an imbalance of under 0.2 electron followed the gradient poorly.", "At Sc, Ti1 and Ti2, a coarser mesh of k-points may change the gradient by up to a quarter, or by 0.04 × 10²¹ V/m² where it is small.", "The remaining notes are on the crystal's structure and ground state.", "The magnetic order is undecided, since the lowest states are too close to rank with confidence. DFT often gives a metal weak moments that the real one lacks, so this one's may not be real."]}, "run_times": {"this_property": ["r²SCAN single point with electric field gradients, 2 runs (8 atoms, spin-polarised): 1.8 min (1,152 k-points) and 3.1 min (2,520 k-points) on 16 vCPUs (AMD EPYC).", "r²SCAN single point (8 atoms, 560 k-points, spin-polarised): 81 s on 16 vCPUs (AMD EPYC).", "Together these used 1.7 vCPU-hours."]}}